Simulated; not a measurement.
{"formula": "Ra2CuTeO6", "space_group": "C2/m", "property": "magnetic ground state among collinear orders", "method": {"name": "r²SCAN+U (U = 3 eV on Cu)", "program": "dft", "known_error": "It can choose the wrong order, or give one to a crystal that really has none, and on three antiferromagnets of divalent Cu in our tests, r²SCAN with a U made the strongest coupling 1.3 to 1.9 times the measured one."}, "notes": ["The moments are spins alone, and a site's is that within a sphere whose radius is about 0.4 of its atom's shortest bond.", "A label such as O4 counts that element's sites, in the structure's order.", "The values with spin–orbit coupling rest on a further run, with no atom moved and the spins started along c. All the others leave it out.", "Nearly all the compounds of Ra from which the hull is built are copies of like elements' compounds, so a missing competing phase is likelier than usual.", "In our tests on ten oxides and oxychlorides of divalent Cu, the gap in r²SCAN with a U missed measured ones by 0.4 eV on average, and was from 1.0 too narrow to 0.4 too wide."], "caution": "Some of these results are doubtful; see the notes after them.", "structure": {"cell": {"a": 10.477, "b": 5.824, "c": 10.251, "beta": 107.71}, "sites": [["Ra", "4i", 0.1301, 0, 0.3738], ["Ra", "4i", 0.282, 0, 0.8549], ["Cu", "4i", 0.4126, 0, 0.2177], ["Te", "2a", 0, 0, 0], ["Te", "2d", 0, 0.5, 0.5], ["O", "4i", 0.1837, 0, 0.1123], ["O", "4i", 0.3668, 0, 0.594], ["O", "8j", 0.0411, 0.2387, 0.8848], ["O", "8j", 0.101, 0.2768, 0.633]], "relaxed_in": "r²SCAN+U (U = 3 eV on Cu)", "starting_structure": "a guess, made by putting other elements into another crystal's structure, with its cell estimated from like compounds, by learned potentials and a fit to DFT's volumes"}, "values": {"magnetic_order": "antiferromagnetic", "kind_of_order_is_decided_in_this_method": true, "net_moment_μB_per_formula_unit": 0.0, "site_moments_μB": {"Cu": [0.68, -0.68], "O4": [0.09, -0.09]}, "with_spin_orbit": {"sizes_of_spin_moments_μB": {"Cu": 0.68}}, "without_it_on_the_same_k_points": {"sizes_of_spin_moments_μB": {"Cu": 0.68}}, "list_of_orders": [{"order": "the ground state's order (spins opposed in all of the Cu–Cu pairs at 5.31 Å, all at 5.51 Å and half at 5.54 Å)", "energy_meV_per_magnetic_atom": -11.0}, {"order": "spins opposed in all of the Cu–Cu pairs at 5.31 Å, none at 5.51 Å and half at 5.54 Å", "energy_meV_per_magnetic_atom": -8.2}, {"order": "spins opposed in none of the Cu–Cu pairs at 5.31 Å, all at 5.51 Å and half at 5.54 Å", "energy_meV_per_magnetic_atom": -7.4}, {"order": "spins opposed in all of the Cu–Cu pairs at 5.31 Å, all at 5.51 Å and all at 5.54 Å", "energy_meV_per_magnetic_atom": -4.9}, {"order": "parallel spins", "energy_meV_per_magnetic_atom": 0}]}, "ground_state": {"method": "r²SCAN+U", "program": "dft", "energy_above_hull_meV_per_atom": 0}, "notes_on_the_results": {"notes": ["By their coarse meshes of k-points, the list's energies can be several meV off.", "The crystal's relaxation began in space group P-1 with 20 atoms in the primitive cell, and ended within 0.03 Å of the higher symmetry of space group C2/m.", "Spins are opposed in all of the Cu–Cu pairs at 5.31 Å and in all at 5.51 Å. The spins form alternating (−1 1 2) layers, 3.8 Å apart.", "This is the lowest state found from 13 collinear starts. The list's distances and energies, per Cu, are from rougher runs with fewer k-points, on the structure relaxed from parallel spins. With the two compared states relaxed and with the full k-points, this state lies 11.2 meV per Cu below parallel spins. The list leaves out further states, from −4.6 up.", "The electrons with a U may settle in several states, and this is the lowest that a search found in this cell."]}}